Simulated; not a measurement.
{"material": "amorphous Si₈₉B₁₁ oxynitride with 72% N", "family": "silicate glasses and oxynitrides", "design": {"base": "Si", "second": "B", "second_percent": 11, "third": null, "third_percent": 0, "fourth": null, "fourth_percent": 0, "nitrogen": 72}, "nominal_atomic_percent": {"B": 4.53, "N": 42.37, "O": 16.48, "Si": 36.62}, "method": "One cell of this glass, which learned potentials quenched from the melt and DFT then relaxed. One cell's values scatter about the glass's. Springs kept the hot anions from pairing. So fast a quench leaves more disorder than a real glass has, and the composition may really crystallise or unmix. VASP then calculated the cells in r²SCAN+rVV10 at one k-point, without spin. A cell counts as relaxed if no force is over 0.15 eV/Å. A learned potential proposes how the ions follow a strain or a field, and directions in which it slides are pinned. That can leave one cell's modulus a fifth too high. The moduli are Voigt's averages, an upper bound. Neighbours are counted within 1.32 times the cation's usual distance to its three nearest anions, and their means are over the cations. The mean bond length averages each kind of bond's median. The formation energy is from the elements' crystals and molecules, whose runs had their own cutoff and k-meshes, with no correction. The electrons' responses are plain r²SCAN's. The spectrum is of independent electrons on a finer mesh, with the empty bands raised by HSE06's shift. Tauc's line is fitted where α is 30,000 to 200,000 per cm, and no gap is given where it ends well below the cells' lowest transitions. The index is at 633 nm, from ε∞ in a finite field, with that spectrum's dispersion.", "check_against_measurements": {"summary": "Against measurements on dense films and bulk glasses of oxides and oxynitrides, this method's mean error, and its root-mean-square error in a change, were: density 1% low and 5% (45 cases); Young's modulus 18% low and 21% (29 cases); index 1% high and 3% (34 cases); dielectric constant κ 3% low and 37% (76 cases); Tauc gap 13% low and 23% (31 cases, and 1 with no value). Over amorphous materials of all sorts, they were 1% high and 2% for 50 bond lengths, and 1% high and 13% for 53 coordination numbers. No formation energy or thermal conductivity was compared.", "properties": {"density": {"bar": "met", "least_change_taken_as_resolved": "12%"}, "Young's modulus": {"bar": "missed, with an error in a change of 21% (23% among films), against a bar of 11% and 64% for predicting no change", "least_change_taken_as_resolved": "26%"}, "refractive index": {"bar": "missed, with an error in a change of 4.1% among films, against a bar of 3.5% and 19% for predicting no change", "least_change_taken_as_resolved": "7%"}, "dielectric constant κ": {"bar": "missed, with an error in a change of 37% (45% among films), against a bar of 15% and 90% for predicting no change", "least_change_taken_as_resolved": "45%"}, "Tauc gap": {"bar": "missed, with an error in a change of 23%, against a bar of 9% and 39% for predicting no change", "least_change_taken_as_resolved": "26%"}, "mean bond length": {"bar": "missed, with an error in a change of 2.7% among films, against a bar of 2% and 22% for predicting no change", "least_change_taken_as_resolved": "4%"}, "mean coordination number": {"bar": "missed, with an error in a change of 13% (15% among films), against a bar of 10% and 69% for predicting no change", "least_change_taken_as_resolved": "17%"}}}, "atoms_in_the_cell": {"B": 4, "N": 42, "O": 17, "Si": 37}, "density_g_per_cm3": 2.954, "youngs_modulus_gpa": 221.789, "mean_coordination": 3.927, "mean_bond_length_angstrom": 1.703, "formation_energy_ev_per_atom": -1.503, "static_dielectric_constant": 7.547, "refractive_index": 1.92, "tauc_gap_ev": 4.44, "bulk_modulus_gpa": 143.393, "shear_modulus_gpa": 89.272, "electronic_dielectric_constant": 3.594, "hse06_gap_between_levels_at_gamma_ev": 4.232, "failures": [], "structure_from_the_learned_potential": {"cubic_cell_side_angstrom": 10.305, "positions_angstrom": {"B": [[6.267, 4.052, 5.013], [1.938, 4.642, 10.051], [5.317, 9.874, 2.83], [5.543, 1.011, 9.045]], "N": [[0.95, 4.83, 9.241], [9.642, 6.554, 0.491], [10.013, 4.891, 3.912], [5.7, 8.646, 9.139], [0.576, 2.608, 0.7], [10.195, 0.046, 10.197], [4.008, 5.425, 6.656], [2.8, 5.114, 4.446], [8.127, 6.682, 2.446], [3.282, 7.806, 5.259], [3.309, 7.885, 8.04], [10.095, 8.331, 5.98], [4.224, 0.527, 8.558], [2.921, 4.173, 0.601], [3.328, 1.586, 0.87], [6.501, 1.766, 8.287], [3.284, 7.209, 2.589], [1.877, 1.563, 8.74], [0.653, 0.462, 4.498], [6.145, 1.405, 5.447], [5.458, 1.066, 2.703], [5.151, 9.445, 4.161], [9.028, 3.268, 6.078], [5.462, 6.519, 3.596], [5.806, 0.714, 0.124], [2.32, 10.104, 6.501], [4.99, 3.536, 4.549], [8.283, 1.823, 0.397], [0.587, 7.57, 8.622], [2.392, 9.473, 10.16], [3.438, 1.025, 4.557], [7.374, 4.486, 4.215], [9.272, 2.325, 3.159], [5.365, 8.846, 1.748], [9.289, 5.866, 7.582], [1.87, 2.955, 3.179], [1.093, 5.644, 2.163], [6.457, 4.076, 6.598], [5.056, 9.428, 6.53], [7.791, 9.032, 0.456], [1.476, 2.454, 6.11], [3.984, 2.675, 6.844]], "O": [[7.74, 9.587, 5.312], [7.949, 3.959, 8.714], [8.849, 4.321, 1.458], [5.066, 6.045, 0.916], [7.899, 8.311, 7.561], [8.973, 10.2, 2.353], [7.282, 6.722, 9.882], [2.441, 6.912, 0.126], [5.004, 4.566, 9.087], [5.409, 3.331, 1.058], [6.199, 6.469, 7.594], [9.604, 2.204, 8.457], [1.136, 0.542, 2.122], [7.751, 6.982, 5.179], [1.537, 6.259, 6.564], [9.95, 0.552, 6.821], [0.916, 8.322, 1.769]], "Si": [[4.507, 9.14, 8.051], [1.907, 7.014, 1.667], [0.659, 9.871, 5.97], [6.871, 7.556, 8.562], [7.937, 2.395, 9.114], [3.671, 4.092, 5.618], [2.642, 1.517, 7.134], [1.388, 4.667, 3.552], [10.088, 0.784, 3.123], [3.713, 9.552, 5.325], [1.893, 1.727, 4.479], [8.717, 0.102, 0.739], [3.723, 6.61, 4.114], [4.9, 7.188, 2.087], [0.213, 7.03, 7.035], [4.96, 1.781, 4.221], [8.932, 3.685, 4.326], [8.185, 7.331, 0.814], [2.119, 7.99, 9.248], [3.032, 6.879, 6.663], [10.168, 6.101, 9.257], [9.622, 5.655, 2.108], [7.162, 6.233, 3.818], [5.74, 2.362, 6.805], [6.11, 9.354, 0.314], [0.416, 1.606, 9.598], [5.349, 5.13, 7.619], [9.317, 2.814, 1.477], [10.163, 2.163, 6.721], [5.022, 1.749, 1.227], [2.991, 0.707, 9.737], [8.361, 8.258, 5.983], [8.329, 4.475, 7.183], [2.156, 2.747, 1.45], [4.605, 4.584, 0.37], [1.098, 9.702, 0.963], [6.18, 9.984, 5.408]]}}, "structure_relaxed_by_dft": {"cubic_cell_side_angstrom": 10.297, "positions_angstrom": {"B": [[6.241, 4.055, 5.0], [1.935, 4.631, 10.023], [5.323, 9.865, 2.823], [5.545, 1.004, 9.028]], "N": [[0.934, 4.787, 9.223], [9.626, 6.537, 0.485], [10.002, 4.871, 3.907], [5.702, 8.66, 9.121], [0.568, 2.597, 0.712], [10.184, 0.043, 10.189], [4.0, 5.42, 6.653], [2.792, 5.106, 4.444], [8.121, 6.675, 2.444], [3.285, 7.803, 5.251], [3.312, 7.887, 8.034], [10.094, 8.328, 5.972], [4.213, 0.537, 8.546], [2.917, 4.171, 0.588], [3.33, 1.59, 0.877], [6.506, 1.758, 8.272], [3.276, 7.2, 2.587], [1.872, 1.562, 8.748], [0.65, 0.455, 4.503], [6.152, 1.423, 5.437], [5.466, 1.063, 2.694], [5.175, 9.443, 4.157], [9.011, 3.262, 6.083], [5.452, 6.513, 3.598], [5.796, 0.715, 0.115], [2.33, 10.098, 6.5], [4.973, 3.532, 4.542], [8.276, 1.819, 0.395], [0.592, 7.558, 8.616], [2.386, 9.461, 10.161], [3.441, 1.01, 4.554], [7.361, 4.492, 4.224], [9.26, 2.316, 3.164], [5.356, 8.834, 1.744], [9.279, 5.866, 7.574], [1.87, 2.948, 3.181], [1.084, 5.634, 2.161], [6.442, 4.088, 6.592], [5.069, 9.433, 6.52], [7.781, 9.017, 0.456], [1.485, 2.457, 6.11], [3.981, 2.677, 6.842]], "O": [[7.756, 9.6, 5.306], [7.935, 3.968, 8.714], [8.83, 4.314, 1.452], [5.064, 6.04, 0.917], [7.9, 8.314, 7.552], [8.973, 10.183, 2.35], [7.269, 6.718, 9.866], [2.435, 6.895, 0.12], [5.014, 4.564, 9.079], [5.403, 3.336, 1.069], [6.182, 6.485, 7.58], [9.591, 2.212, 8.456], [1.139, 0.522, 2.13], [7.75, 6.984, 5.173], [1.537, 6.258, 6.554], [9.963, 0.559, 6.837], [0.899, 8.299, 1.757]], "Si": [[4.503, 9.142, 8.035], [1.901, 6.999, 1.663], [0.67, 9.862, 5.977], [6.866, 7.562, 8.55], [7.926, 2.403, 9.112], [3.65, 4.079, 5.623], [2.66, 1.511, 7.156], [1.383, 4.66, 3.551], [10.078, 0.776, 3.131], [3.724, 9.544, 5.318], [1.897, 1.719, 4.483], [8.703, 0.096, 0.737], [3.716, 6.598, 4.112], [4.893, 7.18, 2.087], [0.21, 7.026, 7.03], [4.96, 1.781, 4.207], [8.911, 3.674, 4.324], [8.179, 7.318, 0.809], [2.122, 7.985, 9.241], [3.033, 6.879, 6.659], [10.172, 6.083, 9.253], [9.608, 5.643, 2.107], [7.156, 6.23, 3.815], [5.737, 2.369, 6.801], [6.102, 9.349, 0.312], [0.408, 1.605, 9.596], [5.345, 5.136, 7.61], [9.303, 2.808, 1.481], [10.16, 2.174, 6.724], [5.024, 1.748, 1.226], [2.992, 0.702, 9.744], [8.363, 8.262, 5.973], [8.314, 4.48, 7.178], [2.151, 2.751, 1.451], [4.602, 4.582, 0.366], [1.084, 9.683, 0.964], [6.194, 9.994, 5.4]]}}, "run_times": ["melt and quench on the learned potential PET-MAD-S 1.6 (with VASP's single points, to correct its pressure), 6 runs (100 to 104 atoms): 3,105 to 5,022 s each on 4 vCPUs (AMD EPYC).", "r²SCAN+rVV10 relaxation in VASP, 6 runs (100 to 104 atoms): 158 to 991 s each on 16 vCPUs (AMD EPYC, Intel Xeon).", "r²SCAN response to a field in VASP, 4 runs (100 to 104 atoms): 593 to 743 s each on 16 vCPUs (AMD EPYC, Intel Xeon).", "r²SCAN+rVV10 force constants in VASP, 4 runs (100 to 104 atoms): 386 to 698 s each on 16 vCPUs (AMD EPYC, Intel Xeon).", "r²SCAN+rVV10 elastic constants in VASP, 6 runs (100 to 104 atoms): 490 to 3,667 s each on 16 vCPUs (AMD EPYC, Intel Xeon).", "HSE06 levels in VASP, 4 runs (100 to 104 atoms): 64 to 141 s each on 16 vCPUs (AMD EPYC, Intel Xeon).", "r²SCAN optical spectrum in VASP, 4 runs (100 to 104 atoms): 410 to 763 s each on 16 vCPUs (AMD EPYC)."]}